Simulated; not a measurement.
{"formula": "Pd3Pb", "space_group": "Pm-3m", "property": "relaxed structure and ground state", "method": {"name": "RPBE", "program": "dft", "in_general": "The crystal is relaxed with density functional theory in a plane-wave PAW code, using RPBE, a GGA functional, with spin. DFT starts from a learned potential's guess (PET-MAD or PET-OMat) where that lies near the starting structure, and from the starting structure too where the guess goes far. A few collinear magnetic orders are tried wherever a moment survives, and the relaxation keeps the starting symmetry unless such an order lowers it. All this is at 0 K, for perfectly ordered crystals, without zero-point energy, spin–orbit coupling, a Hubbard U or long-range dispersion forces."}, "values": {"volume_Å3_per_atom": 17.9, "density_g_per_cm3": 12.21, "formation_energy_eV_per_atom": -0.275, "band_gap_eV": 0.0, "magnetic_order": "none"}, "structure": {"cell": {"a": 4.152}, "sites": [["Pd", "3c", 0, 0.5, 0.5], ["Pb", "1a", 0, 0, 0]], "relaxed_in": "RPBE", "starting_structure": "a measured one from the Crystallography Open Database", "before_relaxation": {"space_group": "Pm-3m", "cell": {"a": 4.014}, "sites": [["Pd", "3c", 0, 0.5, 0.5], ["Pb", "1a", 0, 0, 0]]}}, "measured": ["Measured at an unlisted temperature: a = 4.014 Å (Zeitschrift für Metallkunde 37, 137, 1946; COD 1538795). Cells that old were often given in kX units, and so may be 0.2% too short. The relaxed volume is 10.7% larger."], "notes_on_the_results": {"notes": ["Relaxed Pd₃Pb: space group Pm-3m, 4 atoms in the primitive cell, 17.90 Å³ per atom, 12.21 g/cm³", "Neighbours: Pd has 8 Pd at 2.94 Å and 4 Pb at 2.94 Å [cuboctahedron]. Pb has 12 Pd at 2.94 Å [cuboctahedron].", "Formation energy: −0.275 eV per atom, from fcc Pd (space group Fm-3m, ferromagnetic in RPBE, unlike the real metal) and fcc Pb (space group Fm-3m).", "Magnetism: no moments. No lower state came from starting with parallel spins.", "Band gap (RPBE): none, as the valence and conduction bands overlap, by at least 0.55 eV. The density of states at the Fermi level, averaged over about 0.1 eV, is 0.20 per eV per atom."]}, "run_times": {"this_calculation": ["RPBE single point, 4 runs (4 atoms): from 3 s (128 k-points, spin-polarised) to 5 s (500 k-points, spin-polarised, light settings) on 4 vCPUs (AMD EPYC), summing to 15 s.", "RPBE relaxation, 2 runs (4 atoms): 4 s (9×9×9 k-mesh, 5 steps) and 6 s (3,456 k-points, 3 steps) on 4 vCPUs (AMD EPYC).", "RPBE single point with band energies, 3 runs (4 atoms, 686 k-points): from 3 s (bands at 11 k-points) to 7 s (bands at 344 k-points) on 4 vCPUs (AMD EPYC), summing to 14 s.", "Together these used 2.6 vCPU-minutes."]}}